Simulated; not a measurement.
{"formula": "CuMg2F6", "space_group": "Cmce", "property": "Bader charges", "method": {"name": "r²SCAN+U (U = 3 eV on Cu), with Bader's analysis of the density", "program": "our DFT code", "known_error": "In our tests on over 100 crystals, our DFT code's and VASP's mean charges of an element differed by 0.01 e in the median, and by about 0.3 e at most, in perchlorates, where our DFT code's match a calculation with all the electrons."}, "notes": ["Sites are numbered by element in the order of the structure's list, and are given only where an element's atoms differ by 0.05 e or more.", "A Bader charge is not an oxidation state: in a salt it's usually smaller, and in an alloy it also counts how the atoms share the space.", "Our own script averages the atoms' charges, and gives any maximum of the density on a bond between two like atoms of a non-metal or metalloid to those atoms.", "The remaining notes are on the crystal's structure and ground state.", "In our tests on five chlorides and bromides, the gap in r²SCAN with a U was up to 1.5 eV too narrow. We have tested no fluoride, whose gap may be several eV too narrow.", "r²SCAN+U can choose the wrong magnetic order, or give one to a crystal that really has none."], "caution": "The crystal's structure or ground state is in some doubt; see the notes after the results.", "structure": {"cell": {"a": 14.865, "b": 5.263, "c": 4.889}, "sites": [["Cu", "4a", 0, 0, 0], ["Mg", "8d", 0.3333, 0, 0], ["F", "8e", 0.25, 0.1635, 0.25], ["F", "16g", 0.0887, 0.1618, 0.7793]], "relaxed_in": "r²SCAN+U (U = 3 eV on Cu)", "starting_structure": "a guess, made by putting other elements into another crystal's structure, and relaxing or resizing it with learned potentials"}, "values": {"mean_charges_e": {"Cu": 1.44, "Mg": 1.81, "F": -0.84}, "charges_of_unlike_sites_e": {"F1": -0.9, "F2": -0.81}, "mean_basin_volumes_Å3": {"Cu": 9.4, "Mg": 4.8, "F": 12.8}}, "ground_state": {"method": "r²SCAN+U", "program": "our DFT code", "energy_above_hull_meV_per_atom": 85, "magnetic_order": "ferromagnetic", "kind_of_order_is_decided_in_this_method": false}, "notes_on_the_results": {"notes": ["The remaining notes are on the crystal's structure and ground state.", "Another structure of this formula, one from Alexandria in space group P4_2/mnm, lies 69 meV per atom below the crystal.", "The magnetic order is undecided, since the lowest states are too close to rank with confidence.", "The gap depends on the order: in r²SCAN+U and on the same k-points, another state, with opposed spins and no net moment, has a gap that is 0.12 eV wider."]}, "run_times": {"this_property": ["Our DFT code, r²SCAN+U single point with Bader charges (18 atoms, 192 k-points, spin-polarised): 20 s on 16 vCPUs (AMD EPYC)."]}}